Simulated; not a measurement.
{"conductor": "NiSi (MnP type)", "space_group": "Pnma", "boundary": "(101) twin boundary", "disorientation_deg": 85, "guest": "Si in place of Ni", "series": ["The resistance that guests add to the (101) twin boundary of NiSi (MnP type)", "The resistance that Si adds to conductors' grain boundaries"], "method": "Landauer transmission at zero bias between two semi-infinite perfect crystals, from plane-wave PAW DFT in our DFT code, in r²SCAN, PBEsol and LAK (the meta-GGA of Lebeda, Aschebrock and Kümmel), all on one structure. The junction's potential comes from a slab of 212 atoms, with about 15 Å or more of each crystal, k-points that span 38 Å or more, a Gaussian smearing of 0.1 eV and no search for lower electronic states. Each crystal's potential comes from a bulk run of its own. The plane waves fade out smoothly around 480 eV in r²SCAN, 360 eV in PBEsol and 570 eV in LAK. The conductance per area, G, is averaged over the electrons' energies at 300 K, with the atoms at rest, and is summed over 674 inequivalent k-points in r²SCAN, which the program refined. With G₁ and G₂ the perfect crystals' ballistic conductances, the specific resistance is 1/G − (1/G₁ + 1/G₂)/2, a formula that takes the arriving electrons' directions to be randomised. 1 fΩ m² is 10⁻¹⁵ Ω m². Those sizes and methods are of the cell with 1.98 guests per nm². The clean boundary has the same cutoffs, in its own repeat.", "structure_found_by": "The clean boundary is flat, ordered and at 0 K. 978 trials on interatomic potentials, ranked by the learned potential PET-MAD, proposed its forms, at the crystal's own composition. r²SCAN relaxed the best in a periodic bicrystal, whose boundaries are about 13 Å apart, and this is the lowest that ended soundly, or the simplest that ties with it. It was then set between two perfect crystals at r²SCAN's lattice, which were held at the offset of that bicrystal's grains, and r²SCAN relaxed the 20 Å between them again, in a slab with about 7 Å or more of each. At 0.99 guests per nm², a learned potential proposed the guest's sites, r²SCAN relaxed 8 of them, and the lowest sound one was taken. Each denser cell starts from that site in a smaller repeat, with no new search, so it needn't be the lowest form at its coverage, and whether it would form wasn't calculated. Every cell was relaxed as a bicrystal with guests at one of its two boundaries, whose grains could part and slide, and then between perfect crystals as the clean one was. The guests are an ordered array, and not a random one. The dilute guest had no moment over 0.1 μB, so no cell has spin.", "tests": "On 15 ordered grain boundaries in 11 conductors, 25 Å of each crystal in the slab changed the resistance by at most 0.5%. Relaxing a region about 10 Å thicker around each of those boundaries changed its resistance by at most 2%. As a second code, SIESTA with TBtrans repeated 200 of our smaller ordered boundaries in PBEsol, on the same structures and by the same formula. Of those, 95 had a guest, and 183 were drawn at random. It gave no result on 2 more. Our DFT code's whole resistance differed from SIESTA's by a median 1.3%, and by at most 20%. In seven null tests, in which the guest was the host's own atom in a shaken supercell, the resistance came within 1.5% of the clean boundary's, and our margin for a real change is twice that. Without the refined run, what the guests add in the main method moved by a median 0.2% of the clean boundary's resistance, and by at most 3%, in 51 cells of 19 cases. A null test at copper's coherent twin was then 3.6% off, so without that run the margin is 7% at a boundary that reflects under a tenth.", "lab_check": "We found no usable measurement of what a known amount of an impurity adds to a boundary's resistance. On elemental metals' clean boundaries this method missed its lab check, as in earlier studies, since real polycrystals resisted up to several times as much.", "doubts": ["Some of these results are doubtful; see the notes after them."], "the_dilute_site": {"about": "In r²SCAN, PBEsol and RPBE, on r²SCAN's structures, scaled to each method's lattice, at a fixed length and at 0 K. A negative energy favours the boundary over the guest's lowest such site in the bulk. In 20 tests, twice the area moved such an energy by about 0.04 eV on average (3 to 6% of the mean size), and by 0.2 eV at most. The lab check above isn't of these energies.", "sort": "in place of Ni", "distance_from_the_boundary's_plane_A": 0.11, "segregation_energy_eV": {"r²SCAN": -1.86, "PBEsol": -1.85, "RPBE": -1.59}}, "by_coverage": [{"guests_per_nm2": 0.99, "guests'_spacing_along_their_rows_and_between_those_A": [10.1, 10.0], "doubts": ["Some of these results are doubtful; see the notes after them."], "results": {"r²SCAN": {"specific_resistance_fOhm_m2": 1.52, "conductance_per_fOhm_m2": 0.3206, "perfect_crystal's_ballistic_conductance_per_fOhm_m2": 0.624, "percent_of_channels_reflected": 48.6, "program's_estimate_of_the_k_sum's_error_in_the_conductance_percent": 0.8}, "PBEsol": {"specific_resistance_fOhm_m2": 1.44, "conductance_per_fOhm_m2": 0.3308, "perfect_crystal's_ballistic_conductance_per_fOhm_m2": 0.632, "percent_of_channels_reflected": 47.7, "program's_estimate_of_the_k_sum's_error_in_the_conductance_percent": 0.9}, "LAK": {"specific_resistance_fOhm_m2": 1.6, "conductance_per_fOhm_m2": 0.3107, "perfect_crystal's_ballistic_conductance_per_fOhm_m2": 0.618, "percent_of_channels_reflected": 49.7, "program's_estimate_of_the_k_sum's_error_in_the_conductance_percent": 0.8}}, "clean_boundary's_specific_resistance_fOhm_m2": {"r²SCAN": 1.67, "PBEsol": 1.61, "LAK": 1.75}, "added_resistance_fOhm_m2": {"r²SCAN": -0.16, "PBEsol": -0.17, "LAK": -0.15}, "added_as_percent_of_the_clean": {"r²SCAN": -9, "PBEsol": -10, "LAK": -9}, "agreement": "All 3 methods with a value have it lower the resistance, by 9% to 10%.", "in_r²SCAN": {"guest's_neighbours_within_1.25_times_its_shortest_bonds_A": {"Ni": [2.28, 2.28, 2.36, 2.62], "Si": [2.52, 2.53, 2.53, 2.82, 2.84]}, "widening_over_the_clean_boundary_A": 0.04, "grains'_slide_from_the_start_A": 0.0, "largest_change_in_a_distance_under_3.5_A_from_the_start_A": 0.02, "guest's_Bader_charge_e": 0.2}, "notes_on_the_results": {"doubts": ["In r²SCAN and PBEsol and LAK this cell or the clean one lacks the second, refined self-consistent run, so their difference is less sure."]}}, {"guests_per_nm2": 1.98, "guests'_spacing_along_their_rows_and_between_those_A": [6.7, 7.6], "doubts": ["Some of these results are doubtful; see the notes after them."], "results": {"r²SCAN": {"specific_resistance_fOhm_m2": 1.36, "conductance_per_fOhm_m2": 0.338, "perfect_crystal's_ballistic_conductance_per_fOhm_m2": 0.625, "percent_of_channels_reflected": 45.9, "program's_estimate_of_the_k_sum's_error_in_the_conductance_percent": 0.6}, "PBEsol": {"specific_resistance_fOhm_m2": 1.3, "conductance_per_fOhm_m2": 0.3473, "perfect_crystal's_ballistic_conductance_per_fOhm_m2": 0.633, "percent_of_channels_reflected": 45.1, "program's_estimate_of_the_k_sum's_error_in_the_conductance_percent": 0.8}, "LAK": {"specific_resistance_fOhm_m2": 1.42, "conductance_per_fOhm_m2": 0.3297, "perfect_crystal's_ballistic_conductance_per_fOhm_m2": 0.619, "percent_of_channels_reflected": 46.7, "program's_estimate_of_the_k_sum's_error_in_the_conductance_percent": 0.6}}, "clean_boundary's_specific_resistance_fOhm_m2": {"r²SCAN": 1.67, "PBEsol": 1.61, "LAK": 1.75}, "added_resistance_fOhm_m2": {"r²SCAN": -0.32, "PBEsol": -0.31, "LAK": -0.34}, "added_as_percent_of_the_clean": {"r²SCAN": -19, "PBEsol": -19, "LAK": -19}, "agreement": "All 3 methods with a value have it lower the resistance, by 19%.", "in_r²SCAN": {"guest's_neighbours_within_1.25_times_its_shortest_bonds_A": {"Ni": [2.29, 2.29, 2.36, 2.75], "Si": [2.4, 2.41, 2.52, 2.82]}, "widening_over_the_clean_boundary_A": 0.06, "grains'_slide_from_the_start_A": 0.0, "largest_change_in_a_distance_under_3.5_A_from_the_start_A": 0.28, "guest's_Bader_charge_e": 0.14}, "notes_on_the_results": {"doubts": ["In r²SCAN and PBEsol and LAK this cell or the clean one lacks the second, refined self-consistent run, so their difference is less sure."]}}], "the_boundary": {"about": "In r²SCAN, for the clean boundary in the periodic bicrystal. A bond joins unlike atoms within 2.94 Å. An atom is disturbed if its neighbours lie, as a root mean square, over a tenth of the shortest bond from their places in either grain.", "lattice_constants_A": [5.111, 3.345, 5.569], "energy_J_m2": 0.573, "excess_volume_A3_per_A2": 0.15, "repeat's_area_A2": 50.6, "the_boundary's_plane_is": "a glide plane", "disturbed_atoms_per_nm2": 39.6, "net_bonds_missing_per_nm2": 7.9, "shortest_distances_A": {"bicrystal": {"Ni–Ni": 2.54, "Ni–Si": 2.23, "Si–Si": 2.62}, "bulk": {"Ni–Ni": 2.64, "Ni–Si": 2.26, "Si–Si": 2.65}}}, "structure_at_1.98_guests_per_nm2": {"guest's_place_among_the_atoms_between_counted_from_0": 41, "repeat_in_the_plane_A": [[6.6893, 0.0, 0.0], [0.0, 7.5588, 0.0]], "lower_crystal": {"fills_the_heights_below_A": 3.578, "vectors_A": [[3.3447, 0.0, 0.0], [0.0, 7.5588, 0.0], [0.0, -3.4559, 3.7655]], "atoms_A": [["Ni", 2.505, 4.365, 5.528], ["Ni", 4.178, 0.639, 5.47], ["Ni", 4.178, -0.588, 7.813], ["Ni", 2.505, 3.138, 7.871], ["Si", 2.505, 1.289, 3.892], ["Si", 4.178, 2.848, 6.311], ["Si", 4.178, 2.488, 9.449], ["Si", 2.505, 0.928, 7.03]]}, "atoms_between_A": [["Si", 2.505, 1.288, 3.891], ["Si", 5.85, 1.288, 3.892], ["Ni", 4.178, 2.866, 4.051], ["Ni", 0.833, 2.866, 4.053], ["Ni", 2.506, 6.593, 4.11], ["Ni", 5.849, 6.593, 4.106], ["Ni", 4.178, 0.637, 5.473], ["Ni", 0.832, 0.637, 5.475], ["Ni", 2.505, 4.364, 5.531], ["Ni", 5.849, 4.363, 5.527], ["Si", 4.177, 5.942, 5.689], ["Si", 0.833, 5.94, 5.681], ["Si", 4.179, 2.849, 6.314], ["Si", 0.833, 2.848, 6.317], ["Si", 2.507, 0.922, 7.034], ["Si", 5.847, 0.927, 7.04], ["Si", 5.843, 5.389, 7.648], ["Si", 2.51, 5.38, 7.681], ["Ni", 0.832, 6.966, 7.808], ["Ni", 4.177, 6.968, 7.817], ["Ni", 2.51, 3.131, 7.878], ["Ni", 5.849, 3.128, 7.885], ["Ni", 0.787, 4.773, 9.211], ["Ni", 4.223, 4.754, 9.244], ["Ni", 2.52, 0.916, 9.29], ["Ni", 5.84, 0.94, 9.301], ["Si", 0.84, 2.486, 9.435], ["Si", 4.172, 2.493, 9.475], ["Si", 0.82, 6.977, 10.059], ["Si", 4.204, 6.945, 10.076], ["Si", 2.487, 5.082, 10.736], ["Si", 5.856, 5.054, 10.98], ["Ni", 0.876, 3.572, 11.428], ["Si", 2.465, 1.953, 11.467], ["Si", 5.901, 2.029, 11.493], ["Ni", 4.132, 3.54, 11.524], ["Ni", 2.519, 7.252, 11.568], ["Ni", 5.864, 7.293, 11.573], ["Ni", 2.279, 4.989, 13.018], ["Si", 0.843, 6.858, 13.037], ["Si", 4.176, 7.088, 13.08], ["Si", 4.515, 4.733, 13.441], ["Si", 4.183, 2.353, 13.508], ["Si", 0.88, 3.04, 13.602], ["Ni", 6.031, 1.12, 13.696], ["Ni", 2.34, 1.1, 13.709], ["Ni", 5.712, 3.456, 15.028], ["Ni", 2.677, 3.45, 15.033], ["Ni", 0.784, 7.274, 15.233], ["Si", 2.498, 5.764, 15.242], ["Ni", 4.178, 7.377, 15.286], ["Si", 5.824, 5.741, 15.344], ["Si", 2.478, 1.269, 15.961], ["Si", 5.854, 1.291, 15.975], ["Si", 0.837, 3.209, 16.563], ["Si", 4.182, 3.152, 16.713], ["Si", 4.17, 6.247, 17.271], ["Si", 0.842, 6.264, 17.282], ["Ni", 2.493, 4.68, 17.408], ["Ni", 5.861, 4.68, 17.435], ["Ni", 0.829, 0.985, 17.506], ["Ni", 4.16, 0.97, 17.539], ["Ni", 2.503, 6.905, 18.849], ["Ni", 5.848, 6.906, 18.856], ["Ni", 0.83, 3.194, 18.89], ["Ni", 4.17, 3.183, 18.938], ["Si", 2.49, 1.607, 19.088], ["Si", 5.853, 1.606, 19.079], ["Si", 2.498, 4.7, 19.686], ["Si", 5.85, 4.697, 19.7], ["Si", 0.831, 6.626, 20.415], ["Si", 4.175, 6.625, 20.417], ["Si", 0.829, 2.166, 21.04], ["Si", 4.173, 2.154, 21.063], ["Ni", 5.85, 0.582, 21.205], ["Ni", 2.498, 0.579, 21.206], ["Ni", 0.832, 4.416, 21.255], ["Ni", 4.171, 4.412, 21.255], ["Ni", 5.847, 2.814, 22.626], ["Ni", 2.5, 2.814, 22.627], ["Ni", 0.829, 6.64, 22.679], ["Ni", 4.174, 6.642, 22.678], ["Si", 5.845, 5.066, 22.842], ["Si", 2.502, 5.066, 22.843]], "upper_crystal": {"fills_the_heights_above_A": 23.155, "vectors_A": [[-3.3447, 0.0, 0.0], [0.0, -7.5588, 0.0], [0.0, 3.4559, 3.7655]], "atoms_A": [["Ni", 7.518, 3.189, 18.92], ["Ni", 5.846, 6.915, 18.862], ["Ni", 5.846, 8.142, 21.205], ["Ni", 7.518, 4.416, 21.263], ["Si", 7.518, 6.265, 17.284], ["Si", 5.846, 4.705, 19.703], ["Si", 5.846, 5.066, 22.841], ["Si", 7.518, 6.625, 20.422]]}}, "notes_on_the_results": {"doubts": ["Few or none of the search's random starts led straight to this form, so a lower one may well exist."]}, "run_times": ["r²SCAN relaxation between two leads, in our DFT code (148 atoms): 13 s on one H200.", "r²SCAN relaxation of a bicrystal and its third vector, in our DFT code, 4 runs (112 to 224 atoms): 32 to 234 s each on 32 vCPUs (AMD EPYC, Intel Xeon).", "r²SCAN relaxation between two leads, in our DFT code, 2 runs (148 to 296 atoms): 544 to 731 s each on 32 vCPUs (AMD EPYC 9755, Intel Xeon).", "r²SCAN transmission in our DFT code (424 atoms): 601 s on one H100.", "PBEsol transmission in our DFT code (424 atoms): 504 s on one H100.", "LAK transmission in our DFT code (424 atoms): 806 s on one H100.", "r²SCAN transmission in our DFT code, 2 runs (212 atoms): 2,977 to 3,014 s each on 32 vCPUs (Intel Xeon).", "PBEsol transmission in our DFT code, 2 runs (212 atoms): 3,132 to 3,764 s each on 32 vCPUs (AMD EPYC 9755).", "LAK transmission in our DFT code, 2 runs (212 atoms): 4,368 to 7,445 s each on 32 vCPUs (AMD EPYC 9755)."]}